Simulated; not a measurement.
{"formula": "Au3Sn2Bi2", "space_group": "C2/m", "property": "relaxed structure and formation energy", "method": {"name": "r²SCAN+rVV10", "program": "our DFT code"}, "notes": ["A learned potential took the relaxation's first steps, and DFT finished it. No distortion of lower symmetry was looked for, except any that an order of spins or orbitals brings, so the crystal may be unstable against one.", "The values with spin–orbit coupling rest on a further run, with no atom moved. All the others leave it out. In our tests on six compounds, our DFT code and VASP differed by 0.01 eV per atom on average in the coupling's effect on the formation energy.", "The hull is built from a list of measured and predicted phases of these elements, in the same method. Most of those were relaxed by a learned potential and then loosely by DFT, which in a few left the potential's cell as it was.", "In our tests the cohesive energies of 22 transition metals missed by 0.4 eV per atom on average, and a compound carries its elements' errors in proportion.", "Without spin–orbit coupling, which lowers free atoms of Tl, Pb, Bi and Po, the cohesive energy is too high.", "The states at the Fermi level are averaged over about 0.1 eV.", "A label such as Au1 counts that element's sites, in the structure's order.", "The formation energy is relative to fcc Au, grey Sn and rhombohedral Bi.", "Our list of phases has no other structure of this formula, so none was compared."], "values": {"formation_energy_eV_per_atom": -0.052, "energy_above_hull_meV_per_atom": 27, "cohesive_energy_eV_per_atom": 3.4, "band_gap_eV": 0.0, "states_at_fermi_level_per_eV_per_atom": 0.39, "unenhanced_sommerfeld_coefficient_mJ_per_K2_per_mol_of_atoms": 0.91, "density_g_per_cm3": 11.62, "volume_Å3_per_atom": 25.45, "magnetic_order": "none", "formation_energy_with_spin_orbit_eV_per_atom": -0.036, "band_gap_with_spin_orbit_eV": 0.0, "states_at_fermi_level_with_spin_orbit_per_eV_per_atom": 0.35, "dimensions_of_bonding": 3, "is_polar": false, "nearest_neighbours_Å": {"Au–Sn": 2.79, "Au–Bi": 2.84}, "neighbours": {"Au1": "4 Sn at 2.82 Å, 2 Au at 2.84 Å and 2 Bi at 3.04 Å", "Au2": "2 Sn at 2.79 Å, 4 Bi (2 at 2.84, 1 at 2.91 and 1 at 3.10 Å) and 1 Au at 2.84 Å", "Sn": "4 Au (2 at 2.79 and 2 at 2.82 Å) and 1 Sn at 2.92 Å", "Bi": "5 Au at 2.84 to 3.10 Å"}, "shortest_distances_of_other_pairs_Å": {"Sn–Bi": 3.54, "Bi–Bi": 3.86}, "lowest_mixture_of_other_formulas": [{"formula": "AuSn", "space_group": "P6_3/mmc", "share_of_atoms": 0.571, "formation_energy_eV_per_atom": -0.135, "structure_is_from": "the Materials Project"}, {"formula": "AuBi2", "space_group": "Pa-3", "share_of_atoms": 0.429, "formation_energy_eV_per_atom": -0.003, "structure_is_by_analogy": true}], "energy_above_that_mixture_meV_per_atom": 27}, "structure": {"cell": {"a": 13.621, "b": 4.376, "c": 5.981, "beta": 91.69}, "sites": [["Au", "2a", 0, 0, 0], ["Au", "4i", 0.1721, 0, 0.7434], ["Sn", "4i", 0.4553, 0, 0.2755], ["Bi", "4i", 0.1951, 0, 0.2612]], "relaxed_in": "r²SCAN+rVV10", "before_relaxation": {"source": "a calculated one from the Alexandria database", "space_group": "C2/m", "cell": {"a": 13.904, "b": 4.479, "c": 6.025, "beta": 91.79}, "sites": [["Au", "2a", 0, 0, 0], ["Au", "4i", 0.1712, 0, 0.7452], ["Sn", "4i", 0.4547, 0, 0.2735], ["Bi", "4i", 0.1982, 0, 0.2627]]}}, "notes_on_the_results": {"notes": ["No lower state came from starting with parallel or opposed spins."], "on_the_method": {"known_error": "On compounds with a large volume per atom in our tests, it missed measured formation enthalpies by 0.06 eV per atom and volumes by 1.7% on average. Its competing phases and elements may have used any of our builds. Put on one zero, their energies agreed within 0.13 meV per atom in nine of ten, but about one magnetic run in fifty ended in another state."}}, "run_times": {"relaxation_and_ground_state": ["The learned potential PET-MAD, first guess at the structure, which DFT may not use (7 atoms): 12 s on 4 vCPUs (Intel Xeon).", "Our DFT code, r²SCAN+rVV10 single point, 3 runs (7 atoms): from 10 s (48 k-points, spin-polarised) to 29 s (192 k-points, light settings) on 4 vCPUs, summing to 51 s.", "Our DFT code, r²SCAN+rVV10 single point, 9 runs: from 6 s (7 atoms, 192 k-points, spin-polarised, light settings) to 20 s (14 atoms, 96 k-points, spin-polarised, light settings) on 16 vCPUs, summing to 1.7 min.", "Our DFT code, r²SCAN+rVV10 relaxation, 2 runs (7 atoms): 13 s (216 k-points, 7 steps) and 15 s (540 k-points, 6 steps) on 16 vCPUs (AMD EPYC).", "Our DFT code, r²SCAN+rVV10 single point with band energies (7 atoms, 270 k-points, bands at 356 k-points): 11 s on 16 vCPUs (AMD EPYC).", "Our DFT code, r²SCAN+rVV10 single point with density of states (7 atoms, 135 k-points, 1,080-point k-mesh for the density of states): 9 s on 16 vCPUs (AMD EPYC).", "Our DFT code, r²SCAN+rVV10+SOC single point with density of states (7 atoms, 135 k-points, 1,080-point k-mesh for the density of states): 55 s on 16 vCPUs (Intel Xeon).", "Together these used 59 vCPU-minutes."]}}